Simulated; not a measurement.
{"formula": "Mg2MoO4(SeO3)", "space_group": "P2_1", "property": "dielectric response", "method": {"name": "r²SCAN perturbation theory, at 0 K", "program": "dft", "known_error": "In our tests against measurements, in r²SCAN, electronic permittivities under 5, in transition metals' compounds, were typically 10% off (4 crystals), and static ones under 20 were 4% off (85, mostly measured at room temperature)."}, "notes": ["The indices and the reflectance, at normal incidence, hold well below the gap and above the vibrations, and the polarisability is by Clausius and Mossotti's relation. A single permittivity is a mean over directions, and the single index and the reflectance follow from the mean electronic permittivity. The principal indices are listed lowest first, and the birefringence is their spread.", "Tensors have x along a and y in the plane of a and b, and a Born tensor is that of the atom at its site's listed position, with a row for each direction of the field. An element's sites are numbered in the structure's order.", "The listed frequencies are harmonic, at Γ and transverse, with each degenerate set given once. Stability away from Γ wasn't calculated.", "The static permittivity is for a cell that keeps its shape, so it leaves out any part from a piezoelectric strain.", "The remaining notes are on the crystal's structure and ground state.", "In a wide-gap oxide of Ti, V, Nb, Ta, Mo or W, the gap in r²SCAN is typically 0 to 15% below the measured edge of absorption, by our tests."], "values": {"static_permittivity": 6.77, "electronic_permittivity": 3.06, "ionic_permittivity": 3.71, "refractive_index": 1.75, "principal_refractive_indices": [1.741, 1.748, 1.762], "birefringence": 0.021, "reflectance_below_the_gap": 0.074, "electronic_polarisability_Å3_per_formula_unit": 14.8, "static_permittivity_tensor": [[6.42, 0, -0.08], [0, 6.82, 0], [-0.08, 0, 7.08]], "electronic_permittivity_tensor": [[3.06, 0, 0.04], [0, 3.05, 0], [0.04, 0, 3.08]], "born_charges_e": [{"site": "Mg1", "mean": 2.34, "tensor": [[2.26, 0.03, -0.13], [0.66, 2.4, -0.01], [0.16, -0.17, 2.37]]}, {"site": "Mg2", "mean": 2.33, "tensor": [[2.37, -0.03, -0.01], [-0.31, 2.01, 0], [-0.34, -0.42, 2.63]]}, {"site": "Mo", "mean": 4.0, "tensor": [[3.73, 0.05, -0.05], [0.22, 4.16, 0.02], [0.03, 0.11, 4.11]]}, {"site": "Se", "mean": 2.67, "tensor": [[2.98, -0.29, 0.18], [-0.12, 2.64, -0.67], [0.09, -0.67, 2.39]]}, {"site": "O1", "mean": -1.54, "tensor": [[-1.86, -0.47, 0.67], [-0.12, -1.17, -0.2], [0.3, 0, -1.61]]}, {"site": "O2", "mean": -1.59, "tensor": [[-1.56, -0.49, -0.04], [-0.49, -2.0, -0.01], [0.1, 0.45, -1.22]]}, {"site": "O3", "mean": -1.57, "tensor": [[-1.9, 0.96, 0.55], [1.1, -1.84, -0.28], [0.32, -0.18, -0.96]]}, {"site": "O4", "mean": -1.59, "tensor": [[-1.22, -0.87, -0.15], [-0.97, -2.63, -0.42], [-0.19, -0.42, -0.92]]}, {"site": "O5", "mean": -1.59, "tensor": [[-1.58, 0.54, -0.66], [0.58, -1.58, 0.64], [-0.18, 0.32, -1.62]]}, {"site": "O6", "mean": -1.9, "tensor": [[-2.05, -0.04, -1.34], [-0.03, -1.13, -0.1], [-1.25, -0.1, -2.51]]}, {"site": "O7", "mean": -1.56, "tensor": [[-1.18, 0.15, 0.97], [0.26, -0.86, -0.32], [0.96, -0.23, -2.66]]}], "infrared_active_frequencies_cm-1": [73, 77, 87, 90, 104, 119, 124, 130, 132, 137, 155, 171, 177, 178, 188, 193, 201, 215, 222, 231, 248, 266, 267, 291, 293, 304, 305, 306, 324, 326, 336, 337, 344, 349, 359, 363, 364, 374, 378, 380, 397, 431, 433, 434, 457, 498, 503, 549, 564, 708, 720, 725, 754, 782, 796, 826, 844, 850, 897, 903, 932, 962, 963], "permittivity_that_each_adds": [0.01, 0.05, 0.03, 0.11, 0.0, 0.06, 0.03, 0.05, 0.11, 0.06, 0.09, 0.03, 0.02, 0.01, 0.05, 0.31, 0.06, 0.1, 0.01, 0.02, 0.05, 0.09, 0.03, 0.07, 0.14, 0.15, 0.01, 0.08, 0.01, 0.06, 0.0, 0.06, 0.03, 0.04, 0.04, 0.13, 0.0, 0.06, 0.02, 0.08, 0.27, 0.09, 0.02, 0.03, 0.07, 0.02, 0.0, 0.01, 0.16, 0.01, 0.2, 0.06, 0.06, 0.1, 0.0, 0.0, 0.16, 0.0, 0.1, 0.0, 0.0, 0.02, 0.0], "other_optical_frequencies_cm-1": [], "highest_polar_longitudinal_frequency_cm-1": 985}, "structure": {"cell": {"a": 5.259, "b": 8.415, "c": 6.943, "beta": 97.98}, "sites": [["Mg", "2a", 0.0386, 0, 0.2677], ["Mg", "2a", 0.4356, 0.8242, 0.0109], ["Mo", "2a", 0.4168, 0.3283, 0.4861], ["Se", "2a", 0.0391, 0.1293, 0.8781], ["O", "2a", 0.1604, 0.6592, 0.949], ["O", "2a", 0.1888, 0.3107, 0.8736], ["O", "2a", 0.1999, 0.4781, 0.5301], ["O", "2a", 0.254, 0.1461, 0.4573], ["O", "2a", 0.2651, 0.0346, 0.0375], ["O", "2a", 0.3276, 0.8202, 0.3106], ["O", "2a", 0.4693, 0.8696, 0.7339]], "relaxed_in": "r²SCAN", "starting_structure": "a guess, made by putting other elements into another crystal's structure, and relaxing or resizing it with learned potentials"}, "ground_state": {"method": "r²SCAN", "program": "dft", "energy_above_hull_meV_per_atom": 5, "magnetic_order": "none"}, "notes_on_the_results": {"notes": ["Of the 3.71 that the ions add to the mean permittivity, 0.31 comes from the vibration at 193 cm⁻¹ (kinetic energy 73% O and 24% Mg). The lowest vibration that adds 0.1 or more is at 90 cm⁻¹ (42% O, 30% Se and 24% Mo), and adds 0.11. The polar vibrations' mean frequency, weighted by what each adds and taken over inverse squares, is 231 cm⁻¹. That leaves out those under 90 cm⁻¹, which together add only 0.09.", "The lowest optical vibration's kinetic energy is 50% O and 48% Mo, and the highest one's 97% O."]}, "run_times": {"this_property": ["r²SCAN DFPT Γ-point phonons, permittivity and Born charges with their ground state (22 atoms, 36 k-points, further k-points of its own for the field's response): 1.7 min on 16 vCPUs (Intel Xeon)."]}}